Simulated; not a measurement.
{"formula": "HfVCAs", "space_group": "P6_3mc", "property": "electric field gradients and quadrupole couplings", "method": {"name": "r²SCAN", "program": "dft", "known_error": "In our tests on 74 crystals, 83 quadrupole couplings of various elements lay typically 10% from the measured ones, and within 25% four times in five, though small ones can be far off."}, "notes": ["The gradients are for atoms at rest. Vzz is the tensor's principal value of largest size. A coupling is the size of eQVzz/h, for the isotope's tabulated quadrupole moment Q (Stone, IAEA, INDC(NDS)-0833, 2021).", "Spin–orbit coupling is left out, which can move the gradients at and beside Hf. In our tests it moved some heavy elements' by next to nothing, and Bi's in Bi₂Se₃ by over half."], "caution": "Some of these results are doubtful; see the notes after them.", "structure": {"cell": {"a": 3.27, "c": 11.845}, "sites": [["Hf", "2b", "1/3", "2/3", 0], ["V", "2b", "1/3", "2/3", 0.3099], ["C", "2a", 0, 0, 0.3958], ["As", "2b", "1/3", "2/3", 0.6694]], "relaxed_in": "r²SCAN", "starting_structure": "a calculated one from the Open Quantum Materials Database"}, "values": {"sites": {"Hf": {"Vzz_1e21_V_per_m2": 6.04, "asymmetry": 0.0, "isotope": "177Hf", "quadrupole_coupling_size_MHz": 492, "highest_NQR_line_MHz": 105}, "V": {"Vzz_1e21_V_per_m2": -1.71, "asymmetry": 0.0, "isotope": "51V", "quadrupole_coupling_size_MHz": 2.15, "highest_NQR_line_MHz": 0.46}, "C": {"Vzz_1e21_V_per_m2": 0.19, "asymmetry": 0.0}, "As": {"Vzz_1e21_V_per_m2": -7.21, "asymmetry": 0.0, "Vzz_axis": "along c", "isotope": "75As", "quadrupole_coupling_size_MHz": 54.2, "highest_NQR_line_MHz": 27.1}}}, "ground_state": {"method": "r²SCAN", "program": "dft", "energy_above_hull_meV_per_atom": 59, "magnetic_order": "none"}, "notes_on_the_results": {"notes": ["By Löwdin's projections, As's p orbital along the axis of Vzz holds 1.32 electrons, and the two across it 1.20 each on average. These counts move charge from anions to cations, so they compare only between sites with like neighbours, and to about 0.03 electron. In our tests an imbalance of under 0.2 electron followed the gradient poorly.", "At Hf, V and C, a coarser mesh of k-points may change the gradient by up to a quarter, or by 0.04 × 10²¹ V/m² where it is small."]}, "run_times": {"this_property": ["r²SCAN single point with electric field gradients (8 atoms, 4,375 k-points): 20 s on 16 vCPUs (AMD EPYC).", "r²SCAN single point with electric field gradients (8 atoms, 2,166 k-points): 53 s on 4 vCPUs (Intel Xeon).", "r²SCAN single point (8 atoms, 1,125 k-points): 35 s on 4 vCPUs (Intel Xeon).", "Together these used 11 vCPU-minutes."]}}